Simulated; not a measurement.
{"formula": "TcOF4", "space_group": "P6_3/m", "property": "orbital make-up of the electronic states", "method": {"name": "r²SCAN+rVV10, with Löwdin's projections of the states", "program": "our DFT code", "known_error": "In our tests on 61 crystals, our DFT code and VASP agreed within 0.05 eV on a centre and 1 point on a share nine times in ten, but another choice of orbitals often changes a share by 10 to 60% of itself, and typically moves a centre by 0.1 eV, or by 0.3 for an early metal's d and 0.7 for a metal's p."}, "notes": ["Our DFT code projects the states on free atoms' orbitals, made orthogonal by Löwdin's method, and our own script averages over energy, so counts and shares are approximate.", "A shell's centre is the mean energy of the middle 80% of its filled states, over all its element's atoms, and its marks are the means around their 10% and 90% points. Its count includes its share of the bonds, so a formally empty shell has one too.", "What a shell has below the lowest energy that is counted, as in the 2s bands of N, O and F, is left out, so its count can be short.", "Energies are from the valence-band top, and states are counted down to −12 eV. A shell may have gaps between its marks, so its centre is a mean and needn't be a level. Weight in a distant band can pull a mark far out, and the centre too.", "The shares of the highest filled and the lowest empty state are means over any states that are degenerate with them. Those within 0.3 eV can differ, since a flatter band nearby can outweigh that state.", "The rest of the states lies in shells that aren't named, such as most elements' outer s, or in no orbital, as between the atoms. Most metals' empty p shells aren't projected on, so their neighbours' counts and shares take in part of that weight.", "The remaining notes are on the crystal's structure and ground state.", "A real form can lie above another if it is made at high pressure or temperature. DFT can also misrank two forms, as r²SCAN puts rutile above anatase, and hcp Co above bcc.", "Another structure of this formula may hold other molecules, as an isomer does, and then isn't a form of the same compound.", "Without a U, the gap in r²SCAN+rVV10 of a compound with moments on an open d shell can be several times too narrow.", "r²SCAN+rVV10 can choose the wrong magnetic order, or give one to a crystal that really has none."], "caution": "The crystal's structure or ground state is in some doubt; see the notes after the results.", "values": {"filled_shells": {"Tc 4d": {"electrons_per_atom": 4.2, "centre_eV": -5.72, "lower_mark_eV": -7.0, "upper_mark_eV": -0.9}, "O 2p": {"electrons_per_atom": 4.2, "centre_eV": -4.54, "lower_mark_eV": -6.6, "upper_mark_eV": -2.8}, "F 2p": {"electrons_per_atom": 5.5, "centre_eV": -3.94, "lower_mark_eV": -6.5, "upper_mark_eV": -2.6}}, "shares_within_0.3_eV_of_the_valence_band_top_percent": {"Tc 4d": 58, "F 2p": 41, "the rest": 2}, "shares_within_0.3_eV_of_the_conduction_band_bottom_percent": {"Tc 4d": 60, "F 2p": 20, "O 2p": 19, "the rest": 2}, "shares_of_the_highest_filled_state_percent": {"Tc 4d": 58, "F 2p": 41, "the rest": 1}, "shares_of_the_lowest_empty_state_percent": {"Tc 4d": 54, "O 2p": 29, "F 2p": 14, "the rest": 2}}, "structure": {"cell": {"a": 8.88, "c": 7.802}, "sites": [["Tc", "6h", 0.0577, 0.3976, 0.25], ["O", "6h", 0.4752, 0.1493, 0.25], ["F", "6h", 0.0767, 0.2022, 0.25], ["F", "6h", 0.1501, 0.6431, 0.25], ["F", "12i", 0.1128, 0.4205, 0.0191]], "relaxed_in": "r²SCAN+rVV10", "starting_structure": "a measured one from the Crystallography Open Database"}, "ground_state": {"method": "r²SCAN+rVV10", "program": "our DFT code", "energy_above_hull_meV_per_atom": 13, "magnetic_order": "antiferromagnetic", "kind_of_order_is_decided_in_this_method": false}, "notes_on_the_results": {"notes": ["The remaining notes are on the crystal's structure and ground state.", "The crystal lies 13 meV per atom above another structure of this formula, one built by analogy with a form of ReOF₄, in space group C2/c.", "The magnetic order is undecided, since the lowest states are too close to rank with confidence."]}, "run_times": {"this_property": ["Our DFT code, r²SCAN+rVV10 single point with density of states (36 atoms, 4×4×4 k-mesh, 448-point k-mesh for the density of states, spin-polarised): 5.3 min on 16 vCPUs (Intel Xeon)."]}}